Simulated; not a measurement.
{"material": "amorphous Er₂Mg₂O₅ on GaN", "family": "amorphous insulators on GaN and silicon carbide", "design": {"channel": "GaN", "host": "Mg", "guest": "Er", "share": 0.5, "nitrogen": 0}, "what": "one periodic stack of amorphous Er₂Mg₂O₅ and GaN(0001), with two interfaces", "formula": "Er26Ga120Mg26H18N120O74", "method": "Quenched from the melt with the learned potential PET-MAD, and partly relaxed in r²SCAN (our DFT code) with the channel's inner planes held. The barriers use this stack's line-up, HSE06 edges for the channel, and dielectric-dependent PBE0 edges for the vibrating glass. The channel is two mirrored halves, whose backs are capped with hydrogen and face each other across a gap.", "check_against_measurements": {"summary": "Barriers for holes were compared with 18 photoemission values from three groups, mostly of simple oxides on GaN. A change of insulator within one group's values was 0.63 eV off, against 1.03 eV for predicting no change, but among the metal oxides alone it was hardly better than predicting no change. Barriers for electrons failed the same check (1.6 eV off, no better than no change), and oxynitrides, the interface's own dipole and the other properties are unchecked.", "properties": {"barrier for holes": {"bar": "missed, with an error in a change of 0.63 eV, where 0.5 was allowed and predicting no change gives 1.03", "least_change_taken_as_resolved": "0.65 eV"}}, "failed": {"barrier for electrons": "an error in a change of 1.63 eV, against a bar of 0.50 and 1.60 for predicting no change"}}, "known_limit": "Against 12 measured cases on GaN and SiC, ten of this method's conduction edges were within about 0.8 eV, as often high as low. MgO's was about 3 eV too low, and that of an oxide of Al and Ti 1.5 eV too high. So a change in the barrier for electrons between insulators was no better than predicting none. Where our DFT code holds a lanthanide's 4f shell in the core, it uses pslibrary's PAW files with an added f projector. That projector was set by agreement with VASP, so a repeat in VASP isn't wholly independent.", "caveats": ["The learned potential treated Er as Y. DFT has Er with its 4f shell in the core, so the edges leave out any 4f levels.", "By our own rule, a cell is partly crystallised if its cations' strongest Bragg peak is over half a perfect crystal's. Glassy ones have 0.15 to 0.4 of it, and some lie between.", "The hybrid's gaps of these glasses can miss those of real films by about 2 eV either way. Silica's is 9.9 eV against a measured 8.9 (Afanas'ev and Stesmans, 2000), and MgO's barriers on GaN are 2.3 eV for holes and 0.1 for electrons, against a measured 1.2 and 2.8 (Supardan and colleagues, 2019)."], "against_photoemission": "This very pair wasn't compared. In the check's MgO on GaN, the insulator's conduction edge over the channel's valence edge is 2.91 eV below one group's measured value, and the barrier for holes is 1.12 eV above one group's measured value. This design may miss by another amount.", "quench_ps": 13.8, "partly_crystallised": false, "strongest_bragg_peak_of_the_cations": 0.342, "barriers_ev": {"electrons": 1.081, "holes": 1.456}, "r2scan_gap_at_one_k_point_ev": 2.328, "largest_force_left_ev_angstrom": 0.065, "structure_from_learned_potential": {"lattice_angstrom": [[9.567, 5.524, 0.0], [-9.567, 5.524, 0.0], [0.0, 0.0, 47.31]], "sites_fractional": [["Ga", 0.0058, 0.5017, 0.5942], ["Ga", 0.1765, 0.8373, 0.5944], ["Ga", 0.0029, 0.9993, 0.5848], ["Ga", 0.1692, 0.3369, 0.5933], ["Ga", 0.3398, 0.6693, 0.5941], ["Ga", 0.3403, 0.164, 0.5924], ["Ga", 0.5033, 0.4984, 0.5919], ["Ga", 0.6727, 0.8369, 0.5932], ["Ga", 0.5065, 0.9989, 0.594], ["Ga", 0.6731, 0.3334, 0.5928], ["Ga", 0.8341, 0.663, 0.5931], ["Ga", 0.8399, 0.1684, 0.5948], ["N", 0.1715, 0.6685, 0.5804], ["N", 0.3393, 0.9992, 0.579], ["N", 0.1717, 0.1684, 0.5798], ["N", 0.3365, 0.5007, 0.5796], ["N", 0.5047, 0.8332, 0.5792], ["N", 0.5048, 0.3324, 0.5789], ["N", 0.6702, 0.6677, 0.5795], ["N", 0.8383, 0.0035, 0.5787], ["N", 0.6733, 0.1662, 0.5799], ["N", 0.8392, 0.4994, 0.5792], ["N", 0.0045, 0.832, 0.58], ["N", 0.0033, 0.3347, 0.5798], ["Ga", 0.1674, 0.6665, 0.5389], ["Ga", 0.3343, 0.9994, 0.5382], ["Ga", 0.1695, 0.1693, 0.5374], ["Ga", 0.3339, 0.5009, 0.5384], ["Ga", 0.4999, 0.8332, 0.5384], ["Ga", 0.5012, 0.3335, 0.538], ["Ga", 0.6671, 0.667, 0.5383], ["Ga", 0.8316, 0.0007, 0.5372], ["Ga", 0.6672, 0.1663, 0.5387], ["Ga", 0.8342, 0.4992, 0.5383], ["Ga", 0.0007, 0.8306, 0.5376], ["Ga", 0.9998, 0.3336, 0.5386], ["N", 0.0, 0.5, 0.5246], ["N", 0.1667, 0.8333, 0.5246], ["N", 0.0, 0.0, 0.5246], ["N", 0.1667, 0.3333, 0.5246], ["N", 0.3333, 0.6667, 0.5246], ["N", 0.3333, 0.1667, 0.5246], ["N", 0.5, 0.5, 0.5246], ["N", 0.6667, 0.8333, 0.5246], ["N", 0.5, 0.0, 0.5246], ["N", 0.6667, 0.3333, 0.5246], ["N", 0.8333, 0.6667, 0.5246], ["N", 0.8333, 0.1667, 0.5246], ["Ga", 0.0, 0.5, 0.4833], ["Ga", 0.1667, 0.8333, 0.4833], ["Ga", 0.0, 0.0, 0.4833], ["Ga", 0.1667, 0.3333, 0.4833], ["Ga", 0.3333, 0.6667, 0.4833], ["Ga", 0.3333, 0.1667, 0.4833], ["Ga", 0.5, 0.5, 0.4833], ["Ga", 0.6667, 0.8333, 0.4833], ["Ga", 0.5, 0.0, 0.4833], ["Ga", 0.6667, 0.3333, 0.4833], ["Ga", 0.8333, 0.6667, 0.4833], ["Ga", 0.8333, 0.1667, 0.4833], ["N", 0.1667, 0.6667, 0.4697], ["N", 0.3333, 1.0, 0.4697], ["N", 0.1667, 0.1667, 0.4697], ["N", 0.3333, 0.5, 0.4697], ["N", 0.5, 0.8333, 0.4697], ["N", 0.5, 0.3333, 0.4697], ["N", 0.6667, 0.6667, 0.4697], ["N", 0.8333, 1.0, 0.4697], ["N", 0.6667, 0.1667, 0.4697], ["N", 0.8333, 0.5, 0.4697], ["N", 0.0, 0.8333, 0.4697], ["N", 1.0, 0.3333, 0.4697], ["Ga", 0.1667, 0.6667, 0.4284], ["Ga", 0.3333, 1.0, 0.4284], ["Ga", 0.1667, 0.1667, 0.4284], ["Ga", 0.3333, 0.5, 0.4284], ["Ga", 0.5, 0.8333, 0.4284], ["Ga", 0.5, 0.3333, 0.4284], ["Ga", 0.6667, 0.6667, 0.4284], ["Ga", 0.8333, 1.0, 0.4284], ["Ga", 0.6667, 0.1667, 0.4284], ["Ga", 0.8333, 0.5, 0.4284], ["Ga", 0.0, 0.8333, 0.4284], ["Ga", 1.0, 0.3333, 0.4284], ["N", 0.0, 0.5, 0.4148], ["N", 0.1667, 0.8333, 0.4148], ["N", 0.0, 0.0, 0.4148], ["N", 0.1667, 0.3333, 0.4148], ["N", 0.3333, 0.6667, 0.4148], ["N", 0.3333, 0.1667, 0.4148], ["N", 0.5, 0.5, 0.4148], ["N", 0.6667, 0.8333, 0.4148], ["N", 0.5, 0.0, 0.4148], ["N", 0.6667, 0.3333, 0.4148], ["N", 0.8333, 0.6667, 0.4148], ["N", 0.8333, 0.1667, 0.4148], ["Ga", 0.0, 0.5, 0.3735], ["Ga", 0.1667, 0.8333, 0.3735], ["Ga", 0.0, 0.0, 0.3735], ["Ga", 0.1667, 0.3333, 0.3735], ["Ga", 0.3333, 0.6667, 0.3735], ["Ga", 0.3333, 0.1667, 0.3735], ["Ga", 0.5, 0.5, 0.3735], ["Ga", 0.6667, 0.8333, 0.3735], ["Ga", 0.5, 0.0, 0.3735], ["Ga", 0.6667, 0.3333, 0.3735], ["Ga", 0.8333, 0.6667, 0.3735], ["Ga", 0.8333, 0.1667, 0.3735], ["N", 0.1667, 0.6667, 0.3599], ["N", 0.3333, 1.0, 0.3599], ["N", 0.1667, 0.1667, 0.3599], ["N", 0.3333, 0.5, 0.3599], ["N", 0.5, 0.8333, 0.3599], ["N", 0.5, 0.3333, 0.3599], ["N", 0.6667, 0.6667, 0.3599], ["N", 0.8333, 1.0, 0.3599], ["N", 0.6667, 0.1667, 0.3599], ["N", 0.8333, 0.5, 0.3599], ["N", 0.0, 0.8333, 0.3599], ["N", 1.0, 0.3333, 0.3599], ["H", 0.3333, 1.0, 0.3384], ["H", 0.1667, 0.1667, 0.3384], ["H", 0.3333, 0.5, 0.3384], ["H", 0.5, 0.8333, 0.3384], ["H", 0.6667, 0.6667, 0.3384], ["H", 0.6667, 0.1667, 0.3384], ["H", 0.8333, 0.5, 0.3384], ["H", 0.0, 0.8333, 0.3384], ["H", 1.0, 0.3333, 0.3384], ["Ga", 0.002, 0.5007, 0.9998], ["Ga", 0.1672, 0.8328, 0.9993], ["Ga", 0.996, 0.9998, 0.9985], ["Ga", 0.1641, 0.3308, 0.9997], ["Ga", 0.3345, 0.6602, 0.9978], ["Ga", 0.3269, 0.1619, 0.9983], ["Ga", 0.4948, 0.4914, 0.0023], ["Ga", 0.6639, 0.8312, 0.0011], ["Ga", 0.4964, 0.9957, 0.9977], ["Ga", 0.6644, 0.3293, 0.0077], ["Ga", 0.838, 0.6665, 0.0005], ["Ga", 0.8291, 0.1627, 0.9992], ["N", 0.1694, 0.667, 0.0128], ["N", 0.3319, 0.9987, 0.013], ["N", 0.1632, 0.1646, 0.0133], ["N", 0.3297, 0.4955, 0.0142], ["N", 0.4956, 0.8297, 0.0129], ["N", 0.495, 0.3241, 0.0146], ["N", 0.6664, 0.6621, 0.0136], ["N", 0.8309, 0.9988, 0.0137], ["N", 0.6633, 0.1614, 0.0137], ["N", 0.8331, 0.4972, 0.014], ["N", 0.0019, 0.8353, 0.0133], ["N", 0.9964, 0.3305, 0.0131], ["Ga", 0.1681, 0.6676, 0.0542], ["Ga", 0.3333, 1.0, 0.0541], ["Ga", 0.1661, 0.1663, 0.0544], ["Ga", 0.332, 0.4999, 0.055], ["Ga", 0.4987, 0.8325, 0.0542], ["Ga", 0.4973, 0.3316, 0.056], ["Ga", 0.667, 0.6666, 0.0548], ["Ga", 0.8338, 1.0, 0.0547], ["Ga", 0.6662, 0.1634, 0.0554], ["Ga", 0.8353, 0.5015, 0.0557], ["Ga", 0.0013, 0.8348, 0.0545], ["Ga", 0.9998, 0.3328, 0.0544], ["N", 0.0, 0.5, 0.0684], ["N", 0.1667, 0.8333, 0.0684], ["N", 0.0, 0.0, 0.0684], ["N", 0.1667, 0.3333, 0.0684], ["N", 0.3333, 0.6667, 0.0684], ["N", 0.3333, 0.1667, 0.0684], ["N", 0.5, 0.5, 0.0684], ["N", 0.6667, 0.8333, 0.0684], ["N", 0.5, 0.0, 0.0684], ["N", 0.6667, 0.3333, 0.0684], ["N", 0.8333, 0.6667, 0.0684], ["N", 0.8333, 0.1667, 0.0684], ["Ga", 0.0, 0.5, 0.1098], ["Ga", 0.1667, 0.8333, 0.1098], ["Ga", 0.0, 0.0, 0.1098], ["Ga", 0.1667, 0.3333, 0.1098], ["Ga", 0.3333, 0.6667, 0.1098], ["Ga", 0.3333, 0.1667, 0.1098], ["Ga", 0.5, 0.5, 0.1098], ["Ga", 0.6667, 0.8333, 0.1098], ["Ga", 0.5, 0.0, 0.1098], ["Ga", 0.6667, 0.3333, 0.1098], ["Ga", 0.8333, 0.6667, 0.1098], ["Ga", 0.8333, 0.1667, 0.1098], ["N", 0.1667, 0.6667, 0.1233], ["N", 0.3333, 1.0, 0.1233], ["N", 0.1667, 0.1667, 0.1233], ["N", 0.3333, 0.5, 0.1233], ["N", 0.5, 0.8333, 0.1233], ["N", 0.5, 0.3333, 0.1233], ["N", 0.6667, 0.6667, 0.1233], ["N", 0.8333, 1.0, 0.1233], ["N", 0.6667, 0.1667, 0.1233], ["N", 0.8333, 0.5, 0.1233], ["N", 0.0, 0.8333, 0.1233], ["N", 1.0, 0.3333, 0.1233], ["Ga", 0.1667, 0.6667, 0.1647], ["Ga", 0.3333, 1.0, 0.1647], ["Ga", 0.1667, 0.1667, 0.1647], ["Ga", 0.3333, 0.5, 0.1647], ["Ga", 0.5, 0.8333, 0.1647], ["Ga", 0.5, 0.3333, 0.1647], ["Ga", 0.6667, 0.6667, 0.1647], ["Ga", 0.8333, 1.0, 0.1647], ["Ga", 0.6667, 0.1667, 0.1647], ["Ga", 0.8333, 0.5, 0.1647], ["Ga", 0.0, 0.8333, 0.1647], ["Ga", 1.0, 0.3333, 0.1647], ["N", 0.0, 0.5, 0.1782], ["N", 0.1667, 0.8333, 0.1782], ["N", 0.0, 0.0, 0.1782], ["N", 0.1667, 0.3333, 0.1782], ["N", 0.3333, 0.6667, 0.1782], ["N", 0.3333, 0.1667, 0.1782], ["N", 0.5, 0.5, 0.1782], ["N", 0.6667, 0.8333, 0.1782], ["N", 0.5, 0.0, 0.1782], ["N", 0.6667, 0.3333, 0.1782], ["N", 0.8333, 0.6667, 0.1782], ["N", 0.8333, 0.1667, 0.1782], ["Ga", 0.0, 0.5, 0.2196], ["Ga", 0.1667, 0.8333, 0.2196], ["Ga", 0.0, 0.0, 0.2196], ["Ga", 0.1667, 0.3333, 0.2196], ["Ga", 0.3333, 0.6667, 0.2196], ["Ga", 0.3333, 0.1667, 0.2196], ["Ga", 0.5, 0.5, 0.2196], ["Ga", 0.6667, 0.8333, 0.2196], ["Ga", 0.5, 0.0, 0.2196], ["Ga", 0.6667, 0.3333, 0.2196], ["Ga", 0.8333, 0.6667, 0.2196], ["Ga", 0.8333, 0.1667, 0.2196], ["N", 0.1667, 0.6667, 0.2331], ["N", 0.3333, 1.0, 0.2331], ["N", 0.1667, 0.1667, 0.2331], ["N", 0.3333, 0.5, 0.2331], ["N", 0.5, 0.8333, 0.2331], ["N", 0.5, 0.3333, 0.2331], ["N", 0.6667, 0.6667, 0.2331], ["N", 0.8333, 1.0, 0.2331], ["N", 0.6667, 0.1667, 0.2331], ["N", 0.8333, 0.5, 0.2331], ["N", 0.0, 0.8333, 0.2331], ["N", 1.0, 0.3333, 0.2331], ["H", 0.3333, 1.0, 0.2547], ["H", 0.1667, 0.1667, 0.2547], ["H", 0.3333, 0.5, 0.2547], ["H", 0.5, 0.8333, 0.2547], ["H", 0.6667, 0.6667, 0.2547], ["H", 0.6667, 0.1667, 0.2547], ["H", 0.8333, 0.5, 0.2547], ["H", 0.0, 0.8333, 0.2547], ["H", 1.0, 0.3333, 0.2547], ["Mg", 0.6618, 0.488, 0.65], ["O", 0.5298, 0.3289, 0.6838], ["O", 0.9864, 0.001, 0.9593], ["Mg", 0.7951, 0.1024, 0.7733], ["Mg", 0.0259, 0.1869, 0.6584], ["O", 0.717, 0.9128, 0.8007], ["O", 0.0689, 0.4974, 0.9049], ["O", 0.1039, 0.3943, 0.8484], ["O", 0.6631, 0.8236, 0.9626], ["O", 0.6087, 0.5233, 0.8612], ["Mg", 0.4404, 0.4135, 0.8867], ["Er", 0.4134, 0.7255, 0.7171], ["O", 0.4671, 0.7025, 0.8504], ["O", 0.9739, 0.1581, 0.9097], ["Er", 0.9867, 0.3309, 0.9382], ["O", 0.638, 0.1427, 0.7791], ["Er", 0.5108, 0.1191, 0.7095], ["O", 0.2344, 0.5518, 0.7406], ["Er", 0.5486, 0.6829, 0.6558], ["O", 0.4879, 0.0033, 0.9598], ["O", 0.1852, 0.8495, 0.6332], ["O", 0.2112, 0.7052, 0.8488], ["O", 0.3451, 0.8395, 0.79], ["Er", 0.0032, 0.4596, 0.7291], ["O", 0.5189, 0.4354, 0.7397], ["Er", 0.191, 0.6702, 0.9355], ["O", 0.0209, 0.339, 0.6896], ["Mg", 0.3688, 0.3498, 0.7035], ["O", 0.8555, 0.1781, 0.8154], ["O", 0.8161, 0.1621, 0.9603], ["Er", 0.0799, 0.2968, 0.8051], ["O", 0.975, 0.2766, 0.7582], ["Er", 0.3629, 0.4711, 0.7634], ["O", 0.3506, 0.0084, 0.6807], ["Mg", 0.4921, 0.4172, 0.8288], ["Er", 0.7398, 0.7825, 0.769], ["O", 0.5139, 0.7112, 0.7603], ["O", 0.1998, 0.1959, 0.6764], ["O", 0.0858, 0.6778, 0.7493], ["Er", 0.1975, 0.5118, 0.6628], ["O", 0.2706, 0.5436, 0.8001], ["O", 0.6923, 0.859, 0.631], ["O", 0.4958, 0.2457, 0.8163], ["Er", 0.7889, 0.6074, 0.8334], ["O", 0.0516, 0.1043, 0.8325], ["O", 0.4011, 0.9084, 0.7312], ["Mg", 0.2253, 0.6603, 0.7725], ["O", 0.2063, 0.9689, 0.8392], ["O", 0.6104, 0.536, 0.7978], ["O", 0.91, 0.7565, 0.7975], ["Er", 0.8643, 0.8554, 0.7015], ["O", 0.9724, 0.707, 0.865], ["Er", 0.7043, 0.5076, 0.713], ["O", 0.4884, 0.4657, 0.9646], ["O", 0.0992, 0.9971, 0.7336], ["Mg", 0.3063, 0.8818, 0.8266], ["O", 0.5009, 0.4862, 0.6312], ["Mg", 0.4489, 0.0038, 0.7677], ["Mg", 0.276, 0.5689, 0.8418], ["Er", 0.779, 0.9852, 0.9313], ["O", 0.2376, 0.2961, 0.7344], ["O", 0.6749, 0.3317, 0.6321], ["Mg", 0.1487, 0.1619, 0.9396], ["O", 0.8061, 0.8002, 0.9137], ["Mg", 0.3329, 0.3187, 0.6469], ["Mg", 0.9145, 0.6486, 0.7646], ["Er", 0.18, 0.8605, 0.7178], ["O", 0.8313, 0.6403, 0.631], ["O", 0.8362, 0.8436, 0.8508], ["O", 0.5007, 0.5761, 0.911], ["O", 0.8236, 0.706, 0.7364], ["Er", 0.8404, 0.3261, 0.6606], ["O", 0.8807, 0.5024, 0.6897], ["Er", 0.4998, 0.7892, 0.8077], ["Mg", 0.6922, 0.0042, 0.6576], ["Mg", 0.8403, 0.0084, 0.8323], ["O", 0.6636, 0.1526, 0.6791], ["O", 0.3271, 0.6274, 0.9589], ["O", 0.0181, 0.5029, 0.6339], ["Mg", 0.9955, 0.8423, 0.9431], ["O", 0.2603, 0.2617, 0.7908], ["Mg", 0.2792, 0.164, 0.826], ["Er", 0.6599, 0.6442, 0.9457], ["O", 0.7053, 0.652, 0.6806], ["Er", 0.6641, 0.1898, 0.8252], ["O", 0.301, 0.1501, 0.96], ["O", 0.5137, 0.0021, 0.6324], ["Er", 0.0084, 0.5236, 0.8631], ["O", 0.3436, 0.1617, 0.6311], ["O", 0.7974, 0.4463, 0.7509], ["O", 0.3778, 0.5266, 0.6862], ["Er", 0.588, 0.3388, 0.7733], ["O", 0.4187, 0.1486, 0.7511], ["O", 0.3279, 0.3234, 0.8521], ["Mg", 0.0153, 0.9027, 0.8267], ["O", 0.2734, 0.3035, 0.9099], ["O", 0.3518, 0.6758, 0.6333], ["Er", 0.3378, 0.0103, 0.935], ["Er", 0.0212, 0.1626, 0.7219], ["O", 0.8261, 0.9771, 0.7437], ["O", 0.8146, 0.4229, 0.8365], ["Er", 0.6351, 0.7294, 0.8793], ["Mg", 0.2051, 0.0239, 0.6604], ["O", 0.1149, 0.9371, 0.9067], ["Mg", 0.4637, 0.8664, 0.8751], ["O", 0.317, 0.8491, 0.9017], ["O", 0.8854, 0.0406, 0.6827], ["O", 0.0457, 0.8597, 0.6823], ["Mg", 0.5106, 0.1641, 0.6498], ["O", 0.5066, 0.9706, 0.8383], ["O", 0.0137, 0.511, 0.9615], ["O", 0.1657, 0.8334, 0.959], ["O", 0.2086, 0.6975, 0.6857], ["O", 0.8604, 0.1693, 0.6337], ["Er", 0.1238, 0.239, 0.8748], ["Mg", 0.1758, 0.8469, 0.8755], ["Mg", 0.3617, 0.85, 0.656], ["Mg", 0.2451, 0.1507, 0.7557], ["O", 0.1743, 0.3372, 0.6322], ["O", 0.158, 0.3265, 0.9602], ["O", 0.6413, 0.9215, 0.8934], ["Mg", 0.3438, 0.4627, 0.9409], ["Er", 0.0075, 0.6803, 0.6571], ["O", 0.5315, 0.8417, 0.6803], ["Mg", 0.9418, 0.847, 0.8852], ["O", 0.853, 0.6713, 0.9621]]}, "structure_after_r2scan": {"lattice_angstrom": [[9.567, 5.524, 0.0], [-9.567, 5.524, 0.0], [0.0, 0.0, 47.31]], "sites_fractional": [["Ga", 0.004, 0.5043, 0.5952], ["Ga", 0.1745, 0.8394, 0.5947], ["Ga", 0.0019, 0.0019, 0.5852], ["Ga", 0.1676, 0.3406, 0.5939], ["Ga", 0.3379, 0.6715, 0.5949], ["Ga", 0.3391, 0.1672, 0.5925], ["Ga", 0.5028, 0.5025, 0.5927], ["Ga", 0.6707, 0.839, 0.5942], ["Ga", 0.5047, 0.0013, 0.5943], ["Ga", 0.6717, 0.3366, 0.5934], ["Ga", 0.834, 0.6663, 0.5933], ["Ga", 0.8381, 0.1716, 0.5956], ["N", 0.1699, 0.6702, 0.5808], ["N", 0.3378, 0.0018, 0.5792], ["N", 0.1705, 0.1718, 0.5801], ["N", 0.3357, 0.5036, 0.58], ["N", 0.503, 0.8353, 0.5797], ["N", 0.5042, 0.3362, 0.5793], ["N", 0.6697, 0.6709, 0.5798], ["N", 0.8366, 0.0059, 0.5794], ["N", 0.6718, 0.1692, 0.5804], ["N", 0.8382, 0.5018, 0.5796], ["N", 0.0037, 0.8347, 0.5799], ["N", 0.0016, 0.3374, 0.5802], ["Ga", 0.1672, 0.6666, 0.5392], ["Ga", 0.3343, 0.9996, 0.5384], ["Ga", 0.1694, 0.1698, 0.5377], ["Ga", 0.3339, 0.5013, 0.5387], ["Ga", 0.4996, 0.8334, 0.5388], ["Ga", 0.5014, 0.3342, 0.5383], ["Ga", 0.6669, 0.6673, 0.5386], ["Ga", 0.8311, 0.0009, 0.5377], ["Ga", 0.6671, 0.1668, 0.539], ["Ga", 0.8342, 0.4994, 0.5386], ["Ga", 0.0006, 0.831, 0.5377], ["Ga", 0.9996, 0.334, 0.5389], ["N", 0.0, 0.5, 0.5246], ["N", 0.1667, 0.8333, 0.5246], ["N", 0.0, 0.0, 0.5246], ["N", 0.1667, 0.3333, 0.5246], ["N", 0.3333, 0.6667, 0.5246], ["N", 0.3333, 0.1667, 0.5246], ["N", 0.5, 0.5, 0.5246], ["N", 0.6667, 0.8333, 0.5246], ["N", 0.5, 0.0, 0.5246], ["N", 0.6667, 0.3333, 0.5246], ["N", 0.8333, 0.6667, 0.5246], ["N", 0.8333, 0.1667, 0.5246], ["Ga", 0.0, 0.5, 0.4833], ["Ga", 0.1667, 0.8333, 0.4833], ["Ga", 0.0, 0.0, 0.4833], ["Ga", 0.1667, 0.3333, 0.4833], ["Ga", 0.3333, 0.6667, 0.4833], ["Ga", 0.3333, 0.1667, 0.4833], ["Ga", 0.5, 0.5, 0.4833], ["Ga", 0.6667, 0.8333, 0.4833], ["Ga", 0.5, 0.0, 0.4833], ["Ga", 0.6667, 0.3333, 0.4833], ["Ga", 0.8333, 0.6667, 0.4833], ["Ga", 0.8333, 0.1667, 0.4833], ["N", 0.1667, 0.6667, 0.4697], ["N", 0.3333, 1.0, 0.4697], ["N", 0.1667, 0.1667, 0.4697], ["N", 0.3333, 0.5, 0.4697], ["N", 0.5, 0.8333, 0.4697], ["N", 0.5, 0.3333, 0.4697], ["N", 0.6667, 0.6667, 0.4697], ["N", 0.8333, 1.0, 0.4697], ["N", 0.6667, 0.1667, 0.4697], ["N", 0.8333, 0.5, 0.4697], ["N", 0.0, 0.8333, 0.4697], ["N", 1.0, 0.3333, 0.4697], ["Ga", 0.1667, 0.6667, 0.4284], ["Ga", 0.3333, 1.0, 0.4284], ["Ga", 0.1667, 0.1667, 0.4284], ["Ga", 0.3333, 0.5, 0.4284], ["Ga", 0.5, 0.8333, 0.4284], ["Ga", 0.5, 0.3333, 0.4284], ["Ga", 0.6667, 0.6667, 0.4284], ["Ga", 0.8333, 1.0, 0.4284], ["Ga", 0.6667, 0.1667, 0.4284], ["Ga", 0.8333, 0.5, 0.4284], ["Ga", 0.0, 0.8333, 0.4284], ["Ga", 1.0, 0.3333, 0.4284], ["N", 0.0, 0.5, 0.4148], ["N", 0.1667, 0.8333, 0.4148], ["N", 0.0, 0.0, 0.4148], ["N", 0.1667, 0.3333, 0.4148], ["N", 0.3333, 0.6667, 0.4148], ["N", 0.3333, 0.1667, 0.4148], ["N", 0.5, 0.5, 0.4148], ["N", 0.6667, 0.8333, 0.4148], ["N", 0.5, 0.0, 0.4148], ["N", 0.6667, 0.3333, 0.4148], ["N", 0.8333, 0.6667, 0.4148], ["N", 0.8333, 0.1667, 0.4148], ["Ga", 0.0, 0.5, 0.3735], ["Ga", 0.1667, 0.8333, 0.3735], ["Ga", 0.0, 0.0, 0.3735], ["Ga", 0.1667, 0.3333, 0.3735], ["Ga", 0.3333, 0.6667, 0.3735], ["Ga", 0.3333, 0.1667, 0.3735], ["Ga", 0.5, 0.5, 0.3735], ["Ga", 0.6667, 0.8333, 0.3735], ["Ga", 0.5, 0.0, 0.3735], ["Ga", 0.6667, 0.3333, 0.3735], ["Ga", 0.8333, 0.6667, 0.3735], ["Ga", 0.8333, 0.1667, 0.3735], ["N", 0.1667, 0.6667, 0.3599], ["N", 0.3333, 1.0, 0.3599], ["N", 0.1667, 0.1667, 0.3599], ["N", 0.3333, 0.5, 0.3599], ["N", 0.5, 0.8333, 0.3599], ["N", 0.5, 0.3333, 0.3599], ["N", 0.6667, 0.6667, 0.3599], ["N", 0.8333, 1.0, 0.3599], ["N", 0.6667, 0.1667, 0.3599], ["N", 0.8333, 0.5, 0.3599], ["N", 0.0, 0.8333, 0.3599], ["N", 1.0, 0.3333, 0.3599], ["H", 0.3333, 1.0, 0.3384], ["H", 0.1667, 0.1667, 0.3384], ["H", 0.3333, 0.5, 0.3384], ["H", 0.5, 0.8333, 0.3384], ["H", 0.6667, 0.6667, 0.3384], ["H", 0.6667, 0.1667, 0.3384], ["H", 0.8333, 0.5, 0.3384], ["H", 0.0, 0.8333, 0.3384], ["H", 1.0, 0.3333, 0.3384], ["Ga", 0.9999, 0.5019, 0.9996], ["Ga", 0.1647, 0.8337, 0.9994], ["Ga", 0.9941, 0.0025, 0.9984], ["Ga", 0.162, 0.3324, 0.9995], ["Ga", 0.3315, 0.6623, 0.9975], ["Ga", 0.3245, 0.1636, 0.9977], ["Ga", 0.4937, 0.4945, 0.0016], ["Ga", 0.6623, 0.8342, 0.0006], ["Ga", 0.4943, 0.9979, 0.9975], ["Ga", 0.663, 0.331, 0.0071], ["Ga", 0.8339, 0.6679, 0.9996], ["Ga", 0.8277, 0.1649, 0.9989], ["N", 0.1671, 0.6683, 0.0128], ["N", 0.3296, 0.0006, 0.0128], ["N", 0.162, 0.1666, 0.0132], ["N", 0.3282, 0.4977, 0.0138], ["N", 0.4935, 0.8316, 0.0127], ["N", 0.4935, 0.3265, 0.0139], ["N", 0.6643, 0.6649, 0.0134], ["N", 0.8292, 0.0009, 0.0136], ["N", 0.6617, 0.163, 0.0135], ["N", 0.8314, 0.4997, 0.0135], ["N", 0.999, 0.836, 0.0129], ["N", 0.9948, 0.3322, 0.0131], ["Ga", 0.168, 0.6677, 0.0542], ["Ga", 0.333, 0.0002, 0.0539], ["Ga", 0.1659, 0.1665, 0.0542], ["Ga", 0.3318, 0.5001, 0.0547], ["Ga", 0.4983, 0.8327, 0.054], ["Ga", 0.4969, 0.3318, 0.0555], ["Ga", 0.6668, 0.667, 0.0546], ["Ga", 0.8335, 0.0002, 0.0546], ["Ga", 0.666, 0.1637, 0.0552], ["Ga", 0.8352, 0.5019, 0.0554], ["Ga", 0.0008, 0.8348, 0.0542], ["Ga", 0.9996, 0.3329, 0.0543], ["N", 0.0, 0.5, 0.0684], ["N", 0.1667, 0.8333, 0.0684], ["N", 0.0, 0.0, 0.0684], ["N", 0.1667, 0.3333, 0.0684], ["N", 0.3333, 0.6667, 0.0684], ["N", 0.3333, 0.1667, 0.0684], ["N", 0.5, 0.5, 0.0684], ["N", 0.6667, 0.8333, 0.0684], ["N", 0.5, 0.0, 0.0684], ["N", 0.6667, 0.3333, 0.0684], ["N", 0.8333, 0.6667, 0.0684], ["N", 0.8333, 0.1667, 0.0684], ["Ga", 0.0, 0.5, 0.1098], ["Ga", 0.1667, 0.8333, 0.1098], ["Ga", 0.0, 0.0, 0.1098], ["Ga", 0.1667, 0.3333, 0.1098], ["Ga", 0.3333, 0.6667, 0.1098], ["Ga", 0.3333, 0.1667, 0.1098], ["Ga", 0.5, 0.5, 0.1098], ["Ga", 0.6667, 0.8333, 0.1098], ["Ga", 0.5, 0.0, 0.1098], ["Ga", 0.6667, 0.3333, 0.1098], ["Ga", 0.8333, 0.6667, 0.1098], ["Ga", 0.8333, 0.1667, 0.1098], ["N", 0.1667, 0.6667, 0.1233], ["N", 0.3333, 1.0, 0.1233], ["N", 0.1667, 0.1667, 0.1233], ["N", 0.3333, 0.5, 0.1233], ["N", 0.5, 0.8333, 0.1233], ["N", 0.5, 0.3333, 0.1233], ["N", 0.6667, 0.6667, 0.1233], ["N", 0.8333, 1.0, 0.1233], ["N", 0.6667, 0.1667, 0.1233], ["N", 0.8333, 0.5, 0.1233], ["N", 0.0, 0.8333, 0.1233], ["N", 1.0, 0.3333, 0.1233], ["Ga", 0.1667, 0.6667, 0.1647], ["Ga", 0.3333, 1.0, 0.1647], ["Ga", 0.1667, 0.1667, 0.1647], ["Ga", 0.3333, 0.5, 0.1647], ["Ga", 0.5, 0.8333, 0.1647], ["Ga", 0.5, 0.3333, 0.1647], ["Ga", 0.6667, 0.6667, 0.1647], ["Ga", 0.8333, 1.0, 0.1647], ["Ga", 0.6667, 0.1667, 0.1647], ["Ga", 0.8333, 0.5, 0.1647], ["Ga", 0.0, 0.8333, 0.1647], ["Ga", 1.0, 0.3333, 0.1647], ["N", 0.0, 0.5, 0.1782], ["N", 0.1667, 0.8333, 0.1782], ["N", 0.0, 0.0, 0.1782], ["N", 0.1667, 0.3333, 0.1782], ["N", 0.3333, 0.6667, 0.1782], ["N", 0.3333, 0.1667, 0.1782], ["N", 0.5, 0.5, 0.1782], ["N", 0.6667, 0.8333, 0.1782], ["N", 0.5, 0.0, 0.1782], ["N", 0.6667, 0.3333, 0.1782], ["N", 0.8333, 0.6667, 0.1782], ["N", 0.8333, 0.1667, 0.1782], ["Ga", 0.0, 0.5, 0.2196], ["Ga", 0.1667, 0.8333, 0.2196], ["Ga", 0.0, 0.0, 0.2196], ["Ga", 0.1667, 0.3333, 0.2196], ["Ga", 0.3333, 0.6667, 0.2196], ["Ga", 0.3333, 0.1667, 0.2196], ["Ga", 0.5, 0.5, 0.2196], ["Ga", 0.6667, 0.8333, 0.2196], ["Ga", 0.5, 0.0, 0.2196], ["Ga", 0.6667, 0.3333, 0.2196], ["Ga", 0.8333, 0.6667, 0.2196], ["Ga", 0.8333, 0.1667, 0.2196], ["N", 0.1667, 0.6667, 0.2331], ["N", 0.3333, 1.0, 0.2331], ["N", 0.1667, 0.1667, 0.2331], ["N", 0.3333, 0.5, 0.2331], ["N", 0.5, 0.8333, 0.2331], ["N", 0.5, 0.3333, 0.2331], ["N", 0.6667, 0.6667, 0.2331], ["N", 0.8333, 1.0, 0.2331], ["N", 0.6667, 0.1667, 0.2331], ["N", 0.8333, 0.5, 0.2331], ["N", 0.0, 0.8333, 0.2331], ["N", 1.0, 0.3333, 0.2331], ["H", 0.3333, 1.0, 0.2547], ["H", 0.1667, 0.1667, 0.2547], ["H", 0.3333, 0.5, 0.2547], ["H", 0.5, 0.8333, 0.2547], ["H", 0.6667, 0.6667, 0.2547], ["H", 0.6667, 0.1667, 0.2547], ["H", 0.8333, 0.5, 0.2547], ["H", 0.0, 0.8333, 0.2547], ["H", 1.0, 0.3333, 0.2547], ["Mg", 0.6651, 0.5021, 0.6506], ["O", 0.5193, 0.3353, 0.6857], ["O", 0.9833, 0.0058, 0.9594], ["Mg", 0.7774, 0.1186, 0.7739], ["Mg", 0.0197, 0.1932, 0.6593], ["O", 0.6951, 0.9196, 0.8019], ["O", 0.0561, 0.499, 0.9046], ["O", 0.0859, 0.4058, 0.848], ["O", 0.6599, 0.8313, 0.9622], ["O", 0.5961, 0.5397, 0.8602], ["Mg", 0.426, 0.4284, 0.8854], ["Er", 0.3984, 0.7371, 0.7175], ["O", 0.4525, 0.7159, 0.8498], ["O", 0.9618, 0.1613, 0.9089], ["Er", 0.9843, 0.3329, 0.938], ["O", 0.6194, 0.1582, 0.7791], ["Er", 0.4993, 0.1343, 0.7095], ["O", 0.2171, 0.5653, 0.7399], ["Er", 0.5394, 0.6884, 0.6576], ["O", 0.4831, 0.0072, 0.9596], ["O", 0.1788, 0.8521, 0.6335], ["O", 0.1899, 0.7133, 0.8482], ["O", 0.3264, 0.852, 0.7899], ["Er", 0.9865, 0.4748, 0.7287], ["O", 0.4989, 0.4481, 0.7401], ["Er", 0.1791, 0.6687, 0.935], ["O", 0.0089, 0.3498, 0.6904], ["Mg", 0.3519, 0.3541, 0.7041], ["O", 0.8358, 0.19, 0.8153], ["O", 0.815, 0.1674, 0.96], ["Er", 0.0605, 0.3078, 0.8056], ["O", 0.9558, 0.2951, 0.7576], ["Er", 0.3354, 0.4786, 0.7621], ["O", 0.3436, 0.016, 0.6811], ["Mg", 0.4809, 0.432, 0.828], ["Er", 0.7198, 0.7957, 0.7694], ["O", 0.4945, 0.7207, 0.761], ["O", 0.1944, 0.2015, 0.6759], ["O", 0.0687, 0.6913, 0.7481], ["Er", 0.1896, 0.5179, 0.6636], ["O", 0.2491, 0.5509, 0.7993], ["O", 0.6819, 0.8607, 0.632], ["O", 0.4775, 0.2577, 0.8152], ["Er", 0.778, 0.6213, 0.8335], ["O", 0.0325, 0.1208, 0.8333], ["O", 0.3892, 0.9207, 0.7311], ["Mg", 0.2067, 0.6722, 0.7722], ["O", 0.1865, 0.9811, 0.8396], ["O", 0.6069, 0.546, 0.7977], ["O", 0.8943, 0.7713, 0.7975], ["Er", 0.869, 0.869, 0.7026], ["O", 0.9532, 0.7087, 0.8673], ["Er", 0.6859, 0.5196, 0.7134], ["O", 0.4865, 0.4762, 0.9637], ["O", 0.0797, 0.9993, 0.7325], ["Mg", 0.2874, 0.8942, 0.8267], ["O", 0.5001, 0.4959, 0.6321], ["Mg", 0.4306, 0.0179, 0.7676], ["Mg", 0.259, 0.5805, 0.841], ["Er", 0.7679, 0.9918, 0.9303], ["O", 0.2131, 0.3027, 0.7337], ["O", 0.6719, 0.3397, 0.6329], ["Mg", 0.1433, 0.1637, 0.9383], ["O", 0.7898, 0.8109, 0.9128], ["Mg", 0.3303, 0.3259, 0.6471], ["Mg", 0.897, 0.6637, 0.7641], ["Er", 0.173, 0.8732, 0.7176], ["O", 0.8342, 0.6493, 0.6313], ["O", 0.8227, 0.8531, 0.8509], ["O", 0.4926, 0.589, 0.9104], ["O", 0.7997, 0.7174, 0.7369], ["Er", 0.833, 0.3329, 0.6616], ["O", 0.8631, 0.5096, 0.6894], ["Er", 0.4804, 0.8026, 0.8074], ["Mg", 0.6829, 0.0096, 0.6586], ["Mg", 0.8184, 0.0201, 0.8334], ["O", 0.6544, 0.1614, 0.6801], ["O", 0.317, 0.6314, 0.9585], ["O", 0.012, 0.5075, 0.6351], ["Mg", 0.9901, 0.8469, 0.9435], ["O", 0.2339, 0.2696, 0.7899], ["Mg", 0.2635, 0.1787, 0.8252], ["Er", 0.6531, 0.6549, 0.9441], ["O", 0.7008, 0.6661, 0.681], ["Er", 0.6452, 0.2044, 0.8242], ["O", 0.2964, 0.1513, 0.9592], ["O", 0.5085, 0.0074, 0.6327], ["Er", 0.9902, 0.5315, 0.8635], ["O", 0.3412, 0.1688, 0.6312], ["O", 0.7789, 0.4596, 0.7501], ["O", 0.3676, 0.5359, 0.687], ["Er", 0.5711, 0.3535, 0.7725], ["O", 0.4003, 0.161, 0.7499], ["O", 0.3121, 0.34, 0.851], ["Mg", 0.9981, 0.9214, 0.8257], ["O", 0.2596, 0.3162, 0.9088], ["O", 0.3446, 0.6774, 0.6341], ["Er", 0.3287, 0.0065, 0.9357], ["Er", 0.9949, 0.1755, 0.7233], ["O", 0.815, 0.9944, 0.7462], ["O", 0.7977, 0.4338, 0.8372], ["Er", 0.6224, 0.7415, 0.8785], ["Mg", 0.1996, 0.0304, 0.6601], ["O", 0.1036, 0.9426, 0.9078], ["Mg", 0.4536, 0.8796, 0.8747], ["O", 0.3029, 0.8511, 0.9019], ["O", 0.8779, 0.0499, 0.6845], ["O", 0.04, 0.8648, 0.6822], ["Mg", 0.5067, 0.17, 0.6502], ["O", 0.4903, 0.9858, 0.838], ["O", 0.0091, 0.5109, 0.9613], ["O", 0.1602, 0.8324, 0.959], ["O", 0.1985, 0.7031, 0.6861], ["O", 0.8539, 0.1768, 0.6347], ["Er", 0.1092, 0.2559, 0.8741], ["Mg", 0.1591, 0.8505, 0.8761], ["Mg", 0.3554, 0.8559, 0.6564], ["Mg", 0.2233, 0.1578, 0.7548], ["O", 0.1706, 0.3466, 0.633], ["O", 0.1525, 0.3284, 0.9601], ["O", 0.6313, 0.9334, 0.8928], ["Mg", 0.3374, 0.4693, 0.9405], ["Er", 0.0042, 0.6858, 0.658], ["O", 0.5193, 0.8459, 0.6809], ["Mg", 0.9303, 0.8581, 0.8853], ["O", 0.8421, 0.6749, 0.961]]}, "definitions": "The barrier for holes is the channel's valence edge less the insulator's, and that for electrons is the insulator's conduction edge less the channel's. By our own rule, the glass's valence edge passes over one filled level for every 20 anions, which in oxides usually puts it 0.2 to 0.7 eV under the highest, and with nitrogen can put it further. Its conduction edge passes over up to as many empty levels that are spread over fewer than ten atoms.", "run_times": ["r²SCAN and HSE06 on the channel's crystal in our DFT code (4 atoms): 11 s on 16 vCPUs (Intel Xeon).", "melt, quench and vibrations of the glass with PET-MAD, 6 runs (108 atoms): 2,392 to 3,002 s each on 4 vCPUs (AMD EPYC).", "r²SCAN relaxation of the glass in our DFT code, 6 runs (108 atoms): 88 to 420 s each on 16 vCPUs (AMD EPYC, Intel Xeon).", "levels of the glass in our DFT code, once with HSE06 and twice with dielectric-dependent PBE0, 6 runs (108 atoms): 273 to 500 s each on 16 vCPUs (AMD EPYC, Intel Xeon).", "melt and quench of the insulator on the channel with PET-MAD, 10 runs (294 atoms): 1,045 to 2,207 s each on 16 vCPUs (AMD EPYC).", "r²SCAN relaxation of the stack in our DFT code, 10 runs (384 atoms): 454 to 1,208 s each on 16 vCPUs (AMD EPYC, Intel Xeon)."]}